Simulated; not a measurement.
{"formula": "Bi2GeSe4", "space_group": "R-3m", "property": "band gap under pressure", "method": {"name": "r²SCAN+rVV10, from cells of slightly less and more volume with the shape and atoms relaxed, at 0 K", "program": "dft", "known_error": "In our tests of r²SCAN on nine mostly stiff crystals without moments, the gap's dE/d ln V was on average 1.0 eV from the measured one and its dE/dP 7 meV per GPa, though a soft crystal's error per GPa can be many times that."}, "notes": ["Its molecules, chains or layers are only weakly bound to one another, so the modulus, and any slope per GPa, is rough.", "The remaining notes are on the crystal's structure and ground state.", "The ground state's two gaps alone don't show whether spin–orbit coupling has inverted the bands.", "Without spin–orbit coupling, the gap in r²SCAN+rVV10 of a compound of Pb, Bi or Po can be far wider than the real one, as it is in PbTe and Bi₂Te₃.", "With spin–orbit coupling a gap in r²SCAN+rVV10 is usually too narrow, unless the bands are inverted, so it needn't be nearer the real one than the gap without."], "caution": "Some of these results are doubtful; see the notes after them.", "values": {"gap_slope_with_pressure_meV_per_GPa": -142, "gap_slope_with_log_volume_eV": 5.0, "least_direct_gap_slope_with_log_volume_eV": 5.0, "hydrostatic_bulk_modulus_GPa": 35.1}, "structure": {"cell": {"a": 4.092, "c": 39.115}, "sites": [["Bi", "6c", 0, 0, 0.4237], ["Ge", "3a", 0, 0, 0], ["Se", "6c", 0, 0, 0.1307], ["Se", "6c", 0, 0, 0.2935]], "relaxed_in": "r²SCAN+rVV10", "starting_structure": "a calculated one from the Alexandria database"}, "ground_state": {"method": "r²SCAN+rVV10", "program": "dft", "energy_above_hull_meV_per_atom": 27, "band_gap_eV": 0.66, "band_gap_with_spin_orbit_eV": 0.2, "magnetic_order": "none"}, "notes_on_the_results": {"notes": ["With 2% less and more volume (steps of 0.02 in ln V), and the shape and atoms relaxed, the pressure changes by +0.79 and −0.61 GPa, which is a bulk modulus of 35.1 GPa. Each 1% of volume changes a by 0.18% and c by 0.63%.", "The r²SCAN+rVV10 gap changes by −100 meV when squeezed and by +100 meV when stretched, so dE/d ln V is 5.00 eV and dE/dP is −142.3 meV per GPa.", "The gap stays direct, so the least direct gap has nearly the same slope.", "Spin–orbit coupling more than halves the gap in r²SCAN+rVV10, so these values, which leave it out, may be far off."]}, "run_times": {"this_property": ["r²SCAN+rVV10 relaxation in a fixed cell, 7 runs (7 atoms, 256 k-points): from 8 s (1 step) to 13 s (4 steps) on 16 vCPUs, summing to 68 s.", "r²SCAN+rVV10 single point with band energies, 3 runs (7 atoms, 128 k-points, bands at 23 k-points): 10 to 11 s each on 4 vCPUs (AMD EPYC), summing to 31 s.", "Together these used 20 vCPU-minutes."]}}